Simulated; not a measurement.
{"formula": "FeCo2ZnC", "space_group": "C2/m", "property": "electric field gradients and quadrupole couplings", "method": {"name": "r²SCAN", "program": "dft", "known_error": "In our tests on 74 crystals, none a known magnet or with a U, 83 quadrupole couplings lay typically 10% from the measured ones, but small ones can be far off, and in four salts with nearly degenerate d orbitals Fe's Mössbauer splittings were mostly 1.6 to 3 times too large."}, "notes": ["The gradients are for atoms at rest. Vzz is the tensor's principal value of largest size. A coupling is the size of eQVzz/h, for the isotope's tabulated quadrupole moment Q (Stone, IAEA, INDC(NDS)-0833, 2021).", "The gradients are those of the magnetic state, whose order, uneven filling of the orbitals or slight distortion can give a site a gradient or an asymmetry that the structure's symmetry forbids. Where it makes a site's atoms differ, the largest is given. An NQR line leaves out the hyperfine field of that order, which would split it.", "The remaining notes are on the crystal's structure and ground state.", "r²SCAN puts the magnetic metals Cr, Fe and Co too low in energy beside many of their compounds, so one that has been made can seem unstable, most of all where that element is among its competing phases.", "r²SCAN can give a metal moments that are too large, or that the real one lacks, and can choose the wrong order."], "caution": "Some of these results are doubtful; see the notes after them.", "values": {"sites": {"Fe": {"Vzz_1e21_V_per_m2": -10.2, "asymmetry": 0.1}, "Co": {"Vzz_1e21_V_per_m2": -3.57, "asymmetry": 0.5, "Vzz_axis": "towards a neighbouring C", "isotope": "59Co", "quadrupole_coupling_size_MHz": 36.2, "highest_NQR_line_MHz": 7.56}, "Zn": {"Vzz_1e21_V_per_m2": 1.05, "asymmetry": 0.06, "isotope": "67Zn", "quadrupole_coupling_size_MHz": 3.1, "highest_NQR_line_MHz": 0.929}, "C": {"Vzz_1e21_V_per_m2": 0.36, "asymmetry": 0.73}}}, "structure": {"cell": {"a": 5.321, "b": 5.383, "c": 3.795, "beta": 93.31}, "sites": [["Fe", "2a", 0, 0, 0], ["Co", "4f", 0.25, 0.25, 0.5], ["Zn", "2b", 0, 0.5, 0], ["C", "2c", 0, 0, 0.5]], "relaxed_in": "r²SCAN", "starting_structure": "a calculated one from the Alexandria database"}, "ground_state": {"method": "r²SCAN", "program": "dft", "energy_above_hull_meV_per_atom": 211, "magnetic_order": "antiferromagnetic", "kind_of_order_is_decided_in_this_method": false}, "notes_on_the_results": {"notes": ["By Löwdin's projections, Co's d orbitals hold 7.80 electrons, and dxy + dx²−y² − (dxz + dyz)/2 − dz² is +0.32, with z along the axis of Vzz. These counts move charge from anions to cations, so they compare only between sites with like neighbours, and to about 0.03 electron. A positive imbalance makes Vzz more positive, but uneven p orbitals, which aren't counted, often outweigh it.", "At Fe, Zn and C, a coarser mesh of k-points may change the gradient by up to a quarter, or by 0.04 × 10²¹ V/m² where it is small.", "The remaining notes are on the crystal's structure and ground state.", "The crystal's relaxation began in space group P4/mmm with 5 atoms in the primitive cell, and didn't keep that symmetry.", "The magnetic order is undecided, since the lowest states are too close to rank with confidence.", "Against the structure on which the magnetic orders were first compared, the lowest one's relaxation strains the crystal by up to 2.9%."]}, "run_times": {"this_property": ["r²SCAN single point with electric field gradients, with its SCF unconverged, 2 runs (10 atoms, 3,600 k-points, spin-polarised): 6.8 to 8.3 min each on 16 vCPUs (AMD EPYC).", "r²SCAN single point with electric field gradients (10 atoms, 3,600 k-points, spin-polarised): 3.1 min on 32 vCPUs (AMD EPYC).", "r²SCAN single point with electric field gradients (10 atoms, 12×12×12 k-mesh, spin-polarised): 7.0 min on 16 vCPUs (AMD EPYC).", "r²SCAN single point (10 atoms, 800 k-points, spin-polarised): 4.7 min on 16 vCPUs (Intel Xeon).", "Together these used 8.8 vCPU-hours."]}}